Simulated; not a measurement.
{"subject": "Diffusion of one Y adatom on diamond(111), with one H on each top C atom", "series": ["Adatoms on diamond(111), with one H on each top C atom, in which the adatom changes"], "substrate": "The cell has C₉₆H₃₂ and one adatom, in 10.06 × 10.06 Å at 120°, and is 22.3 Å high. The slab was cut from the bulk crystal, with 3 bilayers and an H-capped back. The lowest bilayer and its H are held. Its lattice constants are r²SCAN+rVV10's. The clean slab was relaxed in each semilocal method, also from one random shake, which found nothing lower by over 0.02 eV.", "method": {"r²SCAN+rVV10": "Plane-wave PAW in the DFT code, with a cutoff of 510 eV (the middle of a smooth one), 2 × 2 k-points centred on Γ, Gaussian smearing of 0.01 eV extrapolated to zero, and a dipole correction. Spin is collinear, with a free moment. Each site and saddle is converged to 0.03 eV/Å on DFT's own forces, and each saddle's DFT curvature along its path is negative or nearly zero, unless a doubt says otherwise. Forces had an SCF tolerance of 1e-6 eV an atom, which is looser than the default. Each energy had the default, and the program's search for lower electronic states.", "rev-vdW-DF2": "Converged in the same way in the same cell, with a cutoff of 510 eV. Its points began at r²SCAN+rVV10's, and it had no search of its own for other sites or paths.", "PBEsol": "Converged in the same way in the same cell, with a cutoff of 510 eV. Its points began at r²SCAN+rVV10's, and it had no search of its own for other sites or paths.", "HSE06+D3(BJ)": "Single points on r²SCAN+rVV10's structures, at 510 eV, with the search for lower electronic states. D3 has its published weights, under which its coefficients can jump along a path, so the barriers are HSE06's without it. Only each route's highest saddle was repeated.", "search": "The learned potential PET-MAD-S v1.6.0, corrected to this case's 43 r²SCAN+rVV10 points, proposed the structures. From 6 unlike places it found 3 sites and traced 3 paths between sites. Exchange with the surface's atoms isn't covered. Every energy here is DFT's, but which sites a saddle joins, and the stability of each point in other directions, rest on that corrected potential. Two uncorrected potentials also relaxed starts on and between the surface's caps. DFT tried 4 proposals of theirs, which gave no site under the lowest until then. Routes that stop at a minimum beneath the surface weren't sought.", "left_out": "The energies have no zero-point or thermal part, and no spin–orbit coupling. The cell is neutral, and the surface has no defects but those named."}, "known_errors": ["Against 87 measured barriers on flat faces, mostly of metals, r²SCAN+rVV10's median error is 26% (0.08 eV), more often too high than too low, which misses our mark of 20%. Between cases that share an adatom or a substrate and differ by over 0.1 eV, it has the right order in 169 of 186 pairs, with a mean error of 47% of the mean difference. The measurements have errors too, and those of different laboratories sometimes differ severalfold. Only 9 of them aren't on metals (Ge(001), Si(001), TiO2(110), graphene), and there the median error is 31% (0.09 eV), or 26% in PBEsol.", "Against 26 measured adsorption energies of metal atoms, nearly all on metals, r²SCAN+rVV10's median error is 26% (0.53 eV; always guessing the measured median gives 15%), and it binds too strongly in 21. That misses our mark of 10%.", "A harder search from other starts, begun on another potential, was made for 19 random cases of this sort (4 slower ones, on the less symmetric faces above all, had not ended, and may do worse). It changed 1 of 18 barriers by over 0.03 eV (+0.12 eV), and 3 more had a value in only one of the searches. Rearranged structures are only met by chance, and it met one over 0.1 eV below the usual search's lowest in 4 of those cases. In one its lowest site was 0.1 eV (3%) lower.", "Thicker or wider slabs of this sort weren't tried with an adatom."], "meanings": "An adsorption energy is from the clean slab and the free atom, and is negative where the atom binds. A barrier for hopping is the highest saddle on the lowest route that was found from the adatom's lowest site to a copy of it, less that site's energy. A structure counts as rearranged, and not as a site, if an atom of the slab has left its place, or if the adatom lies over 2 Å below where it would touch the slab from above (by covalent radii). Hydrogen isn't counted in that height, and at a site the hydrogens may have turned, and one may have left its atom, by up to 4.2 Å.", "doubts": ["Some of these results are doubtful; see the notes after them."], "energies_eV": {"barrier for hopping, in the easiest direction": {"r²SCAN+rVV10": 0.002, "rev-vdW-DF2": 0.001, "PBEsol": 0.002, "HSE06": 0.012}, "adsorption energy at the search's lowest site, which is only metastable": {"r²SCAN+rVV10": -0.291, "rev-vdW-DF2": -0.254, "PBEsol": -0.168, "HSE06+D3(BJ)": -0.526}, "adsorption energy in a structure with a surface bond to H opened": {"r²SCAN+rVV10": -1.039, "rev-vdW-DF2": -0.987, "PBEsol": -0.991}}, "agreement_between_methods": ["The barrier for hopping spans 0.011 eV among these 4 methods.", "The adsorption energy spans 0.358 eV among these 4 methods, or 116% of their mean size.", "The adsorption energy in a structure with a surface bond to H opened spans 0.052 eV among these 3 methods, or 5% of their mean size.", "They agree on the sign of each energy that more than one of them gives."], "rates_per_second": {"about": "At 25, 100, 250 and 400 °C, for crossing one copy of that saddle from the site that its barrier counts from, by transition-state theory with no tunnelling or recrossing. The prefactors haven't been checked against measurements, and an error of 0.1 eV in a barrier changes a rate 49-fold at 25 °C and 5.6-fold at 400 °C.", "hopping, in the easiest direction": {"prefactor": "6.2e12, 7.8e12, 1.1e13, 1.4e13 (assumed to be kT/h, so these rates may be tenfold off or more)", "note": "The barrier is under 3 kT from 25 °C in r²SCAN+rVV10, rev-vdW-DF2, PBEsol and HSE06. The motion is then no longer by separate hops, and the rate is only a scale.", "r²SCAN+rVV10": "5.7e12, 7.3e12, 1.0e13, 1.4e13", "rev-vdW-DF2": "6.0e12, 7.5e12, 1.1e13, 1.4e13", "PBEsol": "5.7e12, 7.3e12, 1.0e13, 1.4e13", "HSE06": "3.9e12, 5.4e12, 8.4e12, 1.1e13", "fastest_over_slowest": "1.5, 1.4, 1.3, 1.2"}}, "routes_in_r²SCAN+rVV10": {"barrier for hopping, in the easiest direction": "Routes of this height span the whole plane. On the corrected potential one of them has 5 moves, of 0.5, 0.4, 0.5, 0.6 and 0.7 Å, and advances by (-1.3, 2.2) Å."}, "sites_and_saddles_in_r²SCAN+rVV10": {"lowest site": {"nearest_neighbours_A": "1 H at 2.87, 1 H at 3.41, 1 H at 3.42, 1 H at 3.81, 1 H at 3.82, 1 C at 3.96", "height_over_the_clean_slab's_outermost_atom_A": 2.79, "most_displaced_atom_of_the_slab": "C, by 0.01 Å", "adatom's_Bader_charge_e": 0.11, "adatom's_Hirshfeld_moment_muB": 0.9, "cell's_moment_muB": 1.0, "highest_filled_and_lowest_empty_level_at_the_sampled_k_points_from_the_vacuum_eV": {"r²SCAN+rVV10": [-3.25, -2.03], "HSE06+D3(BJ)": [-3.61, -1.78]}, "atoms_around_the_adatom_A": "Y 0.00 0.00 0.00; H -0.58 0.33 -2.79; H 1.93 0.33 -2.79; H 0.67 -1.85 -2.79; H 0.68 2.50 -2.79; H -1.84 -1.85 -2.79; C -0.58 0.33 -3.91; H -1.84 2.50 -2.79; H -3.09 0.33 -2.79"}, "saddle of the hop": {"energy_over_the_lowest_site_eV": 0.002, "nearest_neighbours_A": "1 H at 3.00, 1 H at 3.07, 1 H at 3.30, 1 H at 3.72", "height_over_the_clean_slab's_outermost_atom_A": 2.74, "most_displaced_atom_of_the_slab": "C, by 0.01 Å", "adatom's_Bader_charge_e": 0.12, "adatom's_Hirshfeld_moment_muB": 0.9, "cell's_moment_muB": 1.0, "highest_filled_and_lowest_empty_level_at_the_sampled_k_points_from_the_vacuum_eV": {"r²SCAN+rVV10": [-3.25, -2.03], "HSE06+D3(BJ)": [-3.6, -1.78]}, "adatom's_rough_share_of_the_motion_along_the_path": 0.99, "atoms_around_the_adatom_A": "Y 0.00 0.00 0.00; H 0.88 0.84 -2.74; H -0.38 -1.33 -2.74; H -1.64 0.84 -2.74; H 2.13 -1.33 -2.74; C 0.87 0.84 -3.85; C -0.38 -1.33 -3.85; H -0.38 3.02 -2.74"}, "structure with a surface bond to H opened": {"found": "Apart from the search, by a relaxation that began with the atom inside such a bond. Here one C–H bond has gone from 1.10 to 3.56 Å, with that H 1.98 Å from the adatom. Any other method relaxed this structure.", "nearest_neighbours_A": "1 H at 1.98, 1 C at 2.37", "height_over_the_clean_slab's_outermost_atom_A": 1.28, "most_displaced_atom_of_the_slab": "H, by 2.62 Å, with its neighbours 1 Y at 1.98 Å", "adatom's_Hirshfeld_moment_muB": 0.77, "atoms_around_the_adatom_A": "Y 0.00 0.00 0.00; H 1.52 0.87 0.92; C 0.29 0.17 -2.34; H -1.00 -2.06 -1.27; H -2.28 0.17 -1.27; H 1.56 -2.03 -1.28; H -0.98 2.37 -1.28; H 2.81 0.17 -1.27; H 1.55 2.35 -1.27; C 0.28 -1.28 -2.86; C -0.97 0.89 -2.86; C -0.98 -2.01 -2.39; C -2.23 0.17 -2.39; C 1.53 0.89 -2.86; C 1.54 -2.02 -2.39; C -0.98 2.35 -2.39; C 2.80 0.17 -2.38; C 1.54 2.34 -2.38; C -2.24 -1.29 -2.87"}}, "clean_surface": {"band_edges_on_a_Γ_centred_3x3_mesh_from_the_vacuum_eV": {"r²SCAN+rVV10": [-3.81, -0.71], "HSE06+D3(BJ)": [-4.24, -0.72]}, "the_same_at_the_k_points_of_the_adatom's_runs,_which_can_miss_the_edges": {"r²SCAN+rVV10": [-3.81, -0.7], "HSE06+D3(BJ)": [-4.24, -0.72]}}, "free_atom": {"moment_muB": {"r²SCAN+rVV10": 1.0, "rev-vdW-DF2": 1.0, "PBEsol": 1.0, "HSE06+D3(BJ)": 1.0}}, "notes_on_the_results": {"doubts": ["The search's lowest site opens no bond of the surface's caps. A separate start, with the atom inside one of the surface's bonds to H, ended with one C–H bond open, 0.75 eV lower in r²SCAN+rVV10. So any barriers are those of a metastable adatom, and the barrier to that reaction wasn't calculated."]}, "run_times": ["r²SCAN+rVV10 relaxation of a clean slab (128 atoms): 45 s on 16 vCPUs (AMD EPYC).", "search for sites and paths on the learned potential PET-MAD-S v1.6.0 (129 atoms): 80 s on 16 vCPUs (Intel Xeon).", "r²SCAN+rVV10 single points that steer the search in the DFT code, 11 runs (129 atoms): 8 to 26 s each on one H100.", "search for sites and paths on the learned potential PET-MAD-S v1.6.0, corrected to the DFT points so far, 6 runs (129 atoms): 153 to 397 s each on 16 vCPUs (AMD EPYC, Intel Xeon).", "r²SCAN+rVV10 points that settle a minimum, and its search for lower states, in the DFT code, 6 runs (129 atoms): 39 to 100 s each on one H100.", "r²SCAN+rVV10 points that settle a saddle, and its search for lower states, in the DFT code, 4 runs (129 atoms): 56 to 105 s each on one H100.", "search for sites between the caps, on the learned potential PET-MAD-S v1.6.0 (129 atoms): 67 s on 16 vCPUs (AMD EPYC).", "search for sites between the caps, on the learned potential PET-OMat-S v1.0.0 (129 atoms): 131 s on 16 vCPUs (AMD EPYC).", "r²SCAN+rVV10 single point of a clean slab, with the search for lower states, in the DFT code (128 atoms): 45 s on 16 vCPUs (AMD EPYC).", "r²SCAN+rVV10 states of a free atom in the DFT code (1 atoms): 197 s on 8 vCPUs (Intel Xeon).", "r²SCAN+rVV10 single point of a clean slab, for its band edges, in the DFT code (128 atoms): 9 s on one H200.", "rev-vdW-DF2 relaxation of a clean slab, 2 runs (128 atoms): 20 to 63 s each on 16 vCPUs (AMD EPYC).", "rev-vdW-DF2 points that settle a minimum, and its search for lower states, in the DFT code, 4 runs (129 atoms): 34 to 53 s each on one H100.", "PBEsol relaxation of a clean slab, 2 runs (128 atoms): 10 to 36 s each on 16 vCPUs (AMD EPYC).", "PBEsol points that settle a minimum, and its search for lower states, in the DFT code, 4 runs (129 atoms): 34 to 95 s each on one H100.", "r²SCAN+rVV10 single points for the adatom's vibrations in the DFT code, 2 runs (129 atoms): 40 to 44 s each on one H100.", "rev-vdW-DF2 single point of a clean slab, with the search for lower states, in the DFT code (128 atoms): 54 s on 16 vCPUs (AMD EPYC).", "rev-vdW-DF2 states of a free atom in the DFT code (1 atoms): 54 s on 8 vCPUs (AMD EPYC 9755).", "rev-vdW-DF2 points that settle a saddle, and its search for lower states, in the DFT code, 2 runs (129 atoms): 100 to 240 s each on one H100.", "PBEsol single point of a clean slab, with the search for lower states, in the DFT code (128 atoms): 37 s on 16 vCPUs (AMD EPYC).", "PBEsol states of a free atom in the DFT code (1 atoms): 20 s on 8 vCPUs (AMD EPYC 9755).", "PBEsol points that settle a saddle, and its search for lower states, in the DFT code, 2 runs (129 atoms): 42 to 48 s each on one H100.", "HSE06+D3(BJ) single point of a clean slab, with the search for lower states, in the DFT code (128 atoms): 29 s on one H200.", "HSE06+D3(BJ) states of a free atom in the DFT code (1 atoms): 75 s on 8 vCPUs (Intel Xeon 6975P-C).", "HSE06+D3(BJ) single point of a clean slab, for its band edges, in the DFT code (128 atoms): 12 s on one H200.", "HSE06+D3(BJ) single points, with the search for lower states, in the DFT code (129 atoms): 131 s on one H100."]}